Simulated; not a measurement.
{"formula": "Cs2SrZn2S4", "space_group": "C2/m", "property": "effective masses", "method": {"name": "r²SCAN+rVV10 without spin–orbit coupling or phonons, as the bare bands' conductivity masses, averaged over each edge's carriers at 300 K", "program": "The DFT code and BoltzTraP2 26.3.1", "known_error": "In our tests against HSE06 with spin–orbit coupling, r²SCAN's mean masses were 8% off for the electrons of 12 semiconductors and 13% off for the holes of nine, which were mostly too light."}, "notes": ["A carrier's mass is the harmonic mean over directions.", "The distance to the next band is the least at one k-point, among the states within 0.1 eV of the edge.", "Values are capped at 50 mₑ. A heavier mass is only rough, and the interpolation's noise can make it far too light.", "The remaining notes are on the crystal's structure and ground state.", "The gap in r²SCAN+rVV10 is typically 20 to 30% too narrow, by our tests."], "structure": {"cell": {"a": 15.787, "b": 4.088, "c": 8.125, "beta": 109.64}, "sites": [["Cs", "4i", 0.1311, 0, 0.5403], ["Sr", "2a", 0, 0, 0], ["Zn", "4i", 0.3279, 0, 0.0321], ["S", "4i", 0.2053, 0, 0.145], ["S", "4i", 0.4689, 0, 0.2315]], "relaxed_in": "r²SCAN+rVV10", "starting_structure": "a calculated one from the Alexandria database"}, "values": {"electron_mass_mₑ": 0.33, "electron_masses_by_direction_mₑ": {"along b": 0.26, "at 17° from a": 0.38, "at 17° from the normal to the ab plane": 0.4}, "electron_density_of_states_mass_mₑ": 0.33, "effective_density_of_conduction_states_at_300_K_per_cm3": 4.7e+18, "conduction_bottom_at": "Γ", "distance_to_the_next_conduction_band_eV": 0.26, "hole_mass_mₑ": 1.4, "hole_masses_by_direction_mₑ": {"along b": 0.47, "at 30° from [101]": 12, "at 7° from [10−1]": "over 50"}, "hole_density_of_states_mass_mₑ": 4.1, "effective_density_of_valence_states_at_300_K_per_cm3": 2.1e+20, "valence_top_at": "Γ", "distance_to_the_next_valence_band_eV": 0.09}, "ground_state": {"method": "r²SCAN+rVV10", "program": "dft", "energy_above_hull_meV_per_atom": 16, "magnetic_order": "none"}, "notes_on_the_results": {"notes": ["Holes, whose edge lies at Γ: 0.47 mₑ along b, 11.9 at 30° from [101] and 120 at 7° from [10−1], with a harmonic mean of 1.36. Their density-of-states mass, with all bands and valleys, is 4.09 mₑ. At the edge's own wavevector, the next band lies 0.20 eV lower. Among the states within 0.1 eV of the edge, that vertical distance falls to about 0.09 eV."]}, "run_times": {"this_property": ["r²SCAN+rVV10 single point with band energies, 2 runs (9 atoms, 36 k-points): 18 s (bands at 58 k-points) and 18 s (bands at 1 k-point) on 4 vCPUs (Intel Xeon).", "r²SCAN+rVV10 single point with band energies, 5 runs (9 atoms, 36 k-points): from 7 s (bands at 131 k-points) to 21 s (bands at 320 k-points) on 16 vCPUs (Intel Xeon), summing to 56 s.", "BoltzTraP2, band interpolation and Boltzmann transport (9 atoms, 5 bands, 600 irreducible k-points): 20 s on 4 vCPUs (AMD EPYC).", "Together these used 19 vCPU-minutes."]}}